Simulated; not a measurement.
{"formula": "RhSbAs", "space_group": "P2_1/c", "property": "Bader charges", "method": {"name": "r²SCAN, with Bader's analysis of the density", "program": "our DFT code", "known_error": "In our tests on over 100 crystals, our DFT code's and VASP's mean charges of an element differed by 0.01 e in the median, and by about 0.3 e at most, in perchlorates, where our DFT code's match a calculation with all the electrons."}, "notes": ["A Bader charge is not an oxidation state: in a salt it's usually smaller, and in an alloy it also counts how the atoms share the space.", "Our own script averages the atoms' charges, and gives any maximum of the density on a bond between two like atoms of a non-metal or metalloid to those atoms.", "The values leave out spin–orbit coupling."], "caution": "The crystal's structure or ground state is in some doubt; see the notes after the results.", "structure": {"cell": {"a": 6.384, "b": 6.352, "c": 6.433, "beta": 114.83}, "sites": [["Rh", "4e", 0.2152, 0.008, 0.2062], ["Sb", "4e", 0.3445, 0.6285, 0.134], ["As", "4e", 0.1524, 0.1368, 0.8252]], "relaxed_in": "r²SCAN", "starting_structure": "a calculated one from the Materials Project"}, "values": {"mean_charges_e": {"Rh": -0.36, "Sb": 0.45, "As": -0.09}, "mean_basin_volumes_Å3": {"Rh": 17.4, "Sb": 22.4, "As": 19.4}}, "ground_state": {"method": "r²SCAN", "program": "our DFT code", "energy_above_hull_meV_per_atom": 0, "magnetic_order": "none"}, "notes_on_the_results": {"notes": ["The remaining notes are on the crystal's structure and ground state.", "In r²SCAN, a gap as narrow as this crystal's is often half the real one, or less."]}, "run_times": {"this_property": ["Our DFT code, r²SCAN single point with Bader charges (12 atoms, 180 k-points): 50 s on 4 vCPUs (AMD EPYC)."]}}